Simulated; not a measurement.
{"formula": "Mg3Cu2Al", "space_group": "Fd-3m", "property": "relaxed structure and formation energy", "method": {"name": "r²SCAN", "program": "dft", "known_error": "On alloys and other crystals with few anions or none in our tests, it missed measured formation enthalpies by 0.05 eV per atom and volumes by 1.5% on average. Its competing phases and elements may have used any of our builds. Put on one zero, their energies agreed within 0.13 meV per atom in nine of ten, but about one magnetic run in fifty ended in another state."}, "notes": ["A learned potential took the relaxation's first steps, and DFT finished it. No distortion of lower symmetry was looked for, except any that an order of spins or orbitals brings, so the crystal may be unstable against one.", "The hull is built from a list of measured and predicted phases of these elements, in the same method. Most of those were relaxed by a learned potential and then loosely by DFT, which in a few left the potential's cell as it was.", "In our tests the cohesive energies of 22 transition metals missed by 0.4 eV per atom on average, and a compound carries its elements' errors in proportion.", "The states at the Fermi level are averaged over about 0.1 eV.", "The formation energy is relative to hcp Mg, fcc Cu and fcc Al.", "Our list of phases has no other structure of this formula, so none was compared."], "values": {"formation_energy_eV_per_atom": -0.192, "energy_above_hull_meV_per_atom": 0, "cohesive_energy_eV_per_atom": 2.94, "band_gap_eV": 0.0, "states_at_fermi_level_per_eV_per_atom": 0.24, "unenhanced_sommerfeld_coefficient_mJ_per_K2_per_mol_of_atoms": 0.56, "density_g_per_cm3": 3.8, "volume_Å3_per_atom": 16.55, "magnetic_order": "none", "dimensions_of_bonding": 3, "is_polar": false, "nearest_neighbours_Å": {"Cu–Al": 2.51, "Mg–Cu": 2.8}, "neighbours": {"Mg": "4 Cu (2 at 2.80 and 2 at 2.92 Å), 2 Al at 2.93 Å and 8 Mg (4 at 3.05 and 4 at 3.24 Å)", "Cu": "3 Al at 2.51 Å, 3 Cu at 2.69 Å and 6 Mg (3 at 2.80 and 3 at 2.92 Å) [icosahedron]", "Al": "6 Cu at 2.51 Å and 6 Mg at 2.93 Å [icosahedron]"}, "lowest_mixture_of_other_formulas": [{"formula": "Mg3Cu4Al2", "space_group": "C2/m", "share_of_atoms": 0.75, "formation_energy_eV_per_atom": -0.23, "structure_is_from": "the Materials Project"}, {"formula": "Mg", "share_of_atoms": 0.25}], "energy_above_that_mixture_meV_per_atom": -20}, "structure": {"origin_choice": 2, "cell": {"a": 11.668}, "sites": [["Mg", "48f", 0.4286, 0.125, 0.125], ["Cu", "32e", 0.2066, 0.2066, 0.2066], ["Al", "16c", 0, 0, 0]], "relaxed_in": "r²SCAN", "before_relaxation": {"source": "a guess, made by putting other elements into another crystal's structure, and relaxing or resizing it with learned potentials", "space_group": "Fd-3m", "origin_choice": 2, "cell": {"a": 11.662}, "sites": [["Mg", "48f", 0.4294, 0.125, 0.125], ["Cu", "32e", 0.206, 0.206, 0.206], ["Al", "16c", 0, 0, 0]]}}, "notes_on_the_results": {"notes": ["The relaxed crystal is itself among the listed phases, one built by analogy with a form of Mg₃Ni₂Ga.", "No lower state came from starting with parallel spins."]}, "run_times": {"relaxation_and_ground_state": ["The learned potential PET-MAD, first guess at the structure, which DFT may not use (24 atoms): 12 s on 4 vCPUs (AMD EPYC).", "r²SCAN single point, 3 runs (24 atoms): from 22 s (5×5×5 k-mesh, light settings) to 36 s (6×6×6 k-mesh) on 4 vCPUs (Intel Xeon), summing to 85 s.", "r²SCAN single point, 2 runs (24 atoms, 5×5×5 k-mesh, spin-polarised, light settings): 6 to 19 s each on 16 vCPUs.", "r²SCAN relaxation (24 atoms, 5×5×5 k-mesh, 4 steps): 12 s on 16 vCPUs (Intel Xeon).", "r²SCAN single point with band energies (24 atoms, 5×5×5 k-mesh, bands at 29 k-points): 5 s on 16 vCPUs (AMD EPYC).", "Together these used 18 vCPU-minutes."]}}